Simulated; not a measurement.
{"formula": "NaNb2O4(AsO4)", "space_group": "P2_1/c", "property": "relaxed structure and formation energy", "method": {"name": "r²SCAN", "program": "dft", "known_error": "On oxides and halides in our tests, it missed measured formation enthalpies by 0.07 eV per atom and volumes by 1% on average. Its competing phases and elements may have used any of our builds. Put on one zero, their energies agreed within 0.13 meV per atom in nine of ten, but about one magnetic run in fifty ended in another state."}, "notes": ["A learned potential took the relaxation's first steps, and DFT finished it. No distortion of lower symmetry was looked for, except any that an order of spins or orbitals brings, so the crystal may be unstable against one.", "The hull is built from a list of measured and predicted phases of these elements, in the same method. Most of those were relaxed by a learned potential and then loosely by DFT, which in a few left the potential's cell as it was.", "In our tests the cohesive energies of 22 transition metals missed by 0.4 eV per atom on average, and a compound carries its elements' errors in proportion.", "A label such as Nb1 counts that element's sites, in the structure's order.", "The formation energy is relative to bcc Na, bcc Nb, black As (not its usual form) and O₂ molecules.", "Our list of phases has no other structure of this formula, so none was compared.", "In a wide-gap oxide of Ti, V, Nb, Ta, Mo or W, the gap in r²SCAN is typically 0 to 15% below the measured edge of absorption, by our tests."], "structure": {"cell": {"a": 4.904, "b": 8.568, "c": 15.104, "beta": 100.26}, "sites": [["Na", "4e", 0.0379, 0.0213, 0.1185], ["Nb", "4e", 0.0434, 0.0725, 0.6397], ["Nb", "4e", 0.4457, 0.2085, 0.4812], ["As", "4e", 0.3913, 0.7382, 0.2338], ["O", "4e", 0.1538, 0.1088, 0.3904], ["O", "4e", 0.1762, 0.6218, 0.7578], ["O", "4e", 0.199, 0.716, 0.9326], ["O", "4e", 0.2728, 0.5565, 0.2462], ["O", "4e", 0.2716, 0.123, 0.0033], ["O", "4e", 0.2939, 0.2434, 0.2014], ["O", "4e", 0.3116, 0.0478, 0.562], ["O", "4e", 0.395, 0.7172, 0.6243]], "relaxed_in": "r²SCAN", "before_relaxation": {"source": "a calculated one from the Materials Project", "space_group": "P2_1/c", "cell": {"a": 4.982, "b": 8.76, "c": 15.352, "beta": 100.15}, "sites": [["Na", "4e", 0.037, 0.0219, 0.1193], ["Nb", "4e", 0.0459, 0.0712, 0.6393], ["Nb", "4e", 0.4488, 0.207, 0.481], ["As", "4e", 0.39, 0.7389, 0.2344], ["O", "4e", 0.1521, 0.1078, 0.3926], ["O", "4e", 0.1739, 0.6208, 0.7576], ["O", "4e", 0.1962, 0.7129, 0.9334], ["O", "4e", 0.2701, 0.5576, 0.2463], ["O", "4e", 0.277, 0.1247, 0.0044], ["O", "4e", 0.2945, 0.244, 0.2008], ["O", "4e", 0.315, 0.0482, 0.5625], ["O", "4e", 0.3973, 0.7166, 0.6246]]}}, "values": {"formation_energy_eV_per_atom": -2.397, "energy_above_hull_meV_per_atom": 0, "cohesive_energy_eV_per_atom": 5.69, "band_gap_eV": 3.38, "gap_is_direct": false, "least_direct_gap_eV": 3.4, "density_g_per_cm3": 4.38, "volume_Å3_per_atom": 13.01, "magnetic_order": "none", "dimensions_of_bonding": 3, "is_polar": false, "nearest_neighbours_Å": {"As–O": 1.67, "Nb–O": 1.74, "Na–O": 2.41}, "neighbours": {"Na": "7 O at 2.41 to 2.77 Å", "Nb1": "6 O at 1.84 to 2.11 Å [NbO₆ octahedron, uneven bonds, angles 79 to 99°]", "Nb2": "6 O (1 at 1.74, 4 at 1.98 to 2.03 and 1 at 2.63 Å)", "As": "4 O (1 at 1.67, 2 at 1.68 and 1 at 1.70 Å) [AsO₄ tetrahedron, angles 99 to 114°]", "O1": "2 Nb at 1.84 and 1.99 Å (144° apart)", "O2, O6 and O8": "1 As at 1.67 to 1.70 Å, 1 Nb at 2.00 to 2.11 Å (As–O–Nb 133 to 141°) and 1 Na at 2.42 to 2.68 Å", "O3": "2 Nb at 1.91 and 1.98 Å (138° apart) and 1 Na at 2.59 Å", "O4": "1 As at 1.68 Å, 1 Nb at 2.10 Å (As–O–Nb 123°) and 1 Na at 2.77 Å", "O5": "1 Nb at 1.74 Å and 2 Na at 2.41 and 2.49 Å", "O7": "3 Nb (1 at 1.92, 1 at 2.03 and 1 at 2.63 Å, the nearest two 129° apart)"}, "shortest_distances_of_other_pairs_Å": {"Na–Nb": 3.49, "Na–Na": 3.55, "Nb–Nb": 3.56}, "lowest_mixture_of_other_formulas": [{"formula": "NaNb4O9(AsO4)", "space_group": "Cmc2_1", "share_of_atoms": 0.528, "formation_energy_eV_per_atom": -2.582, "structure_is_by_analogy": true}, {"formula": "Na2NbO2(AsO4)", "space_group": "C2/c", "share_of_atoms": 0.278, "formation_energy_eV_per_atom": -2.21, "structure_is_from": "the Materials Project"}, {"formula": "NbO(AsO4)", "space_group": "P4/n", "share_of_atoms": 0.194, "formation_energy_eV_per_atom": -2.112, "structure_is_from": "OQMD"}], "energy_above_that_mixture_meV_per_atom": -10}, "notes_on_the_results": {"notes": ["Through its 7 O, Na shares edges with 1 Na, 2 Nb and 1 As, and corners with 4 Nb and 2 As. Through its 6 O, Nb1 shares edges with 2 Na, and corners with 4 Nb (Nb–O–Nb 129 to 144°) and 3 As. Through its 6 O, Nb2 shares an edge with 1 Nb, and corners with 4 Na, 4 Nb (Nb–O–Nb 129 to 144°) and 1 As. Through its 4 O, As shares an edge with 1 Na, and corners with 2 Na and 4 Nb.", "The relaxed crystal is itself among the listed phases, one from the Materials Project, and the Materials Project or the COD lists a sample in its space group.", "No moments survive from a start with parallel spins.", "The band gap is indirect, from the zone-boundary point k = (0, 0.5, 0) to a point near k = (0.1, 0.03, 0.22). The least direct gap lies at a point near k = (0, 0.44, 0). Here k is in the reciprocal axes of the conventional cell."]}, "run_times": {"relaxation_and_ground_state": ["The learned potential PET-MAD, first guess at the structure, which DFT may not use (48 atoms): 19 s on 4 vCPUs (AMD EPYC).", "r²SCAN single point (48 atoms, 16 k-points, spin-polarised): 94 s on 4 vCPUs (Intel Xeon Platinum 8259CL).", "r²SCAN single point (48 atoms, 72 k-points): 4 s on one H100 GPU.", "r²SCAN relaxation (48 atoms, 16 k-points, 8 steps): 22 s on 16 vCPUs (AMD EPYC).", "r²SCAN single point with band energies, 2 runs (48 atoms, 16 k-points): 68 s (bands at 34 k-points) and 1.9 min (bands at 68 k-points) on 4 vCPUs (Intel Xeon 6975P-C).", "r²SCAN single point with band energies (48 atoms, 16 k-points, bands at 45 k-points): 3 s on one H100 GPU.", "Together these used 25 vCPU-minutes and 7 s of an H100."]}}